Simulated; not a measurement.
{"formula": "K2BeO2", "space_group": "P2_1/c", "property": "lattice thermal conductivity", "of": {"temperature_K": 600}, "method": {"name": "the phonons' Boltzmann equation with three-phonon, four-phonon and isotope scattering, and wave-like tunnelling between branches, on forces from r²SCAN", "program": "The DFT code, phono3py 4.13 and FourPhonon 1.3, with our own scripts for the force constants", "known_error": "In our tests near 300 K, some in PBEsol, crystals that were too anharmonic for this method or had imaginary modes came out at 0.3 to 4 times the measured value."}, "notes": ["The crystal is taken as perfectly ordered, and any mixing of its elements on one kind of site, as in a solid solution, would usually lower the conductivity, and greatly if their masses differ widely.", "An element's sites are numbered in the order in which the structure lists them.", "Wavevectors q are in the reciprocal axes of the conventional cell.", "The remaining notes are on the crystal's structure and ground state.", "The gap in r²SCAN is typically 20 to 30% too narrow, by our tests."], "caution": "Some of these results are doubtful; see the notes after them.", "values": {"conductivity_W_per_m_K": null}, "structure": {"cell": {"a": 7.078, "b": 5.706, "c": 10.61, "beta": 132.14}, "sites": [["K", "4e", 0.1607, 0.0624, 0.2573], ["K", "4e", 0.2504, 0.6603, 0.1107], ["Be", "4e", 0.3998, 0.084, 0.0243], ["O", "4e", 0.2499, 0.2029, 0.058], ["O", "4e", 0.3265, 0.6392, 0.4088]], "relaxed_in": "r²SCAN", "starting_structure": "a calculated one from the Materials Project"}, "ground_state": {"method": "r²SCAN", "program": "dft", "energy_above_hull_meV_per_atom": 1, "magnetic_order": "none"}, "notes_on_the_results": {"notes": ["The conductivity isn't settled, since at 600 K the calculated widths of its phonons are on average 17.7% of their frequencies, counting none as over 100%, and we trust this perturbation theory only up to 8%. Without four-phonon scattering, whose calculated rates are unsure once they are so high, the mean width would be 9.0%. The fitted force constants give no imaginary phonon.", "The solution itself came to 0.76 W/(m K), as a mean over directions. That and the figures below may be far off, and count as no values. In our tests, crystals that were too anharmonic mostly came out at 0.4 to 0.9 times their measured conductivities, but CuI at 4 times. The force constants were fitted to the forces in 70 randomly displaced supercells, with Born charges found by perturbation theory with r²SCAN.", "By direction, the solution came to 0.94 W/(m K) along a, 0.69 along b and 0.81 along c, and its principal values are 0.65, 0.69 and 0.94. The lowest lies 5° from the normal to a and b.", "The heat capacity is 2.39 MJ/(m³ K). In displacements as large as classical thermal motion's, the cubic forces are 27% of the harmonic ones. The strongest bonds set that figure, which says little of a loosely held atom. Over all the modes, most of which carry little heat, the phonons' widths are on average 17.7% of their frequencies, and would be 9.0% without four-phonon scattering. Four-phonon collisions make 39% of the scattering of those that carry the heat.", "Half of the heat is carried by phonons below 50 cm⁻¹, and nine tenths below 226, in a spectrum that reaches 1184 and whose widest gap runs from 718 to 879. Half is carried by free paths of over 1.3 nm, in modes that hold 1.2% of the heat capacity. Half is carried by phonons that are faster than 2.2 km/s, and half by those that live longer than 0.59 ps. These medians follow whichever modes still carry the heat, so more scattering can raise them.", "By frequency, in steps of 50 cm⁻¹ from zero, the shares of the heat are 49, 22, 11, 5, 5, 2, 0, 0, 0 and 2%, with 3% above 500. By branch, counted from the lowest at each wavevector, the first 6 carry 22, 23, 17, 3, 2 and 1%, and the other 54 together 32%.", "These are the 8 modes with the largest shares of the heat on this mesh of 315 wavevectors, each with its number of equivalent wavevectors, its frequency, speed and lifetime, and their joint share: branch 3 at q = (0, 1/9, 0), ×2, 29 cm⁻¹, 4.3 km/s, 2.7 ps, 2.8%; branch 2 at q = (0, 1/9, 0), ×2, 20 cm⁻¹, 3.1 km/s, 4.5 ps, 2.4%; branch 3 at q = (0, 0, 1/5), ×2, 40 cm⁻¹, 4.6 km/s, 1.5 ps, 2.3%; branch 2 at q = (1/7, 1/9, −3/35), ×4, 26 cm⁻¹, 2.9 km/s, 2.3 ps, 2.1%; branch 2 at q = (0, 0, 1/5), ×2, 25 cm⁻¹, 2.9 km/s, 3.4 ps, 2.1%; branch 3 at q = (1/7, 0, −2/7), ×2, 44 cm⁻¹, 4.7 km/s, 1.2 ps, 2.0%; branch 3 at q = (0, 1/9, 1/5), ×4, 53 cm⁻¹, 4.6 km/s, 0.81 ps, 1.9%; branch 1 at q = (1/7, 0, −3/35), ×2, 15 cm⁻¹, 2.2 km/s, 5.8 ps, 1.8%. The modes nearest Γ also stand for the longer waves that the mesh misses, so their shares, and those of the lowest frequencies, depend on the mesh. The four-phonon rates are sampled at random, so the lifetime and share of a mode that is scattered mostly that way can be far off.", "It would be 23% higher without four-phonon scattering, the same with one isotope of each element, and the same by relaxation times. Tunnelling between modes gives 70% of it, or 0.53 W/(m K), which is left out of the shares of the heat above. Our own correction for the longest sound waves, which phono3py's mesh samples poorly, gives 4% of the conductivity. In grains of 100 nm, whose walls scatter every phonon, it is 0.75 W/(m K), or 99% as much. That includes 0.53 W/(m K) of tunnelling, which was calculated again with the walls' scattering added to the modes' widths. Of the heat in those grains, tunnelling aside, half is carried below 52 cm⁻¹ and nine tenths below 230, and the lowest three branches carry 61%. With tunnelling, the conductivity within such a grain is 0.93 W/(m K) along a, 0.68 along b and 0.80 along c. Tunnelling isn't calculated again for the mean values without four-phonon scattering and with one isotope of each element, but is held at 0.53 W/(m K).", "By the fitted force constants, the lowest optical mode at Γ is 62 cm⁻¹, moving the atoms mostly along a, with 50% of its kinetic energy on K (46% on K1) and 42% on O (21% on O1 and 21% on O2); and the lowest mode of the waves that double the cell, at q = (0, 1/2, 0), is 34 cm⁻¹, with 64% of its kinetic energy on K (43% on K1 and 21% on K2) and 30% on O (16% on O1 and 14% on O2). Under 40 cm⁻¹ the fit can be off by tens of cm⁻¹, and can hide a weak instability. A mode can be low because its atoms are heavy, so these shares needn't show which atom is held most loosely.", "At 600 K its phonons are strongly damped. Heat then also shifts their frequencies, which is left out, and can change the value by a third or more.", "A separate calculation of its harmonic spectrum, by frozen waves, found no imaginary mode at its own wavevectors.", "The remaining notes are on the crystal's structure and ground state.", "Learned potentials relaxed some other structures of this formula and put them higher, and DFT didn't calculate them, so one may still be lower."]}, "run_times": {"this_property": ["Drawing of randomly displaced supercells: 2 s on 4 vCPUs (Intel Xeon).", "r²SCAN single point, 62 runs: from 8 s (100 atoms, 2 k-points) to 31 s (80 atoms, 2×2×2 k-mesh) on 16 vCPUs, summing to 13 min.", "r²SCAN single point, 12 runs: from 15 s to 19 s (both of those: 60 atoms, 4 k-points) on 4 vCPUs (AMD EPYC), summing to 3.2 min.", "r²SCAN DFPT permittivity and Born charges with their ground state (20 atoms, 36 k-points, further k-points of its own for the field's response): 18 s on 16 vCPUs (AMD EPYC).", "phono3py and FourPhonon, phonon Boltzmann transport with three-phonon scattering and randomly sampled four-phonon processes, after a fit of force constants to given forces (20 atoms, 315 three-phonon q-points): 3.8 min on 16 vCPUs (AMD EPYC).", "Together these used 4.8 vCPU-hours."]}}